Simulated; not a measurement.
{"formula": "Mn2Ge", "space_group": "Pnma", "property": "magnetic ground state among collinear orders", "method": {"name": "r²SCAN", "program": "dft", "known_error": "On metals of V to Ni other than oxides and halides in our tests, it told rightly whether a magnet has a net moment or is an antiferromagnet in 82 of 96, made strong magnets' net moments 14% too large on average, and gave moments to 13 of 22 that have no magnetic order. Its competing phases and elements may have used any of our builds. Put on one zero, their energies agreed within 0.13 meV per atom in nine of ten, but about one magnetic run in fifty ended in another state."}, "notes": ["The moments are spins alone, and a site's is that within a sphere whose radius is about 0.4 of its atom's shortest bond.", "A label such as Mn1 counts that element's sites, in the structure's order.", "Plain r²SCAN's moments in the antiferromagnetic metals that we tested were about right where the measured ones are large, but 1 to 2 μB too high where those are about 2 μB or less. Plain r²SCAN also gives moments, small or large, to many metals that have no magnetic order.", "r²SCAN's large moments on Mn made several metals' volumes over 5% too large in our tests."], "caution": "Some of these results are doubtful; see the notes after them.", "structure": {"cell": {"a": 6.089, "b": 3.828, "c": 7.711}, "sites": [["Mn", "4c", 0.047, 0.25, 0.1912], ["Mn", "4c", 0.1469, 0.25, 0.5591], ["Ge", "4c", 0.238, 0.25, 0.8751]], "relaxed_in": "r²SCAN", "starting_structure": "a calculated one from the Open Quantum Materials Database"}, "values": {"magnetic_order": "antiferromagnetic", "kind_of_order_is_decided_in_this_method": true, "net_moment_μB_per_formula_unit": 0.0, "site_moments_μB": {"Mn1": [3.77, -3.77], "Mn2": [3.39, -3.39]}, "list_of_orders": [{"order": "the ground state's order (spins opposed in none of the Mn2–Mn2 pairs at 2.77 Å, all of the Mn1–Mn2 pairs at 2.86 Å and none at 2.90 Å)", "energy_meV_per_magnetic_atom": -110}, {"order": "spins opposed in none of the Mn2–Mn2 pairs at 2.77 Å, all of the Mn1–Mn2 pairs at 2.86 Å and all at 2.90 Å", "energy_meV_per_magnetic_atom": -91}, {"order": "spins opposed in all of the Mn2–Mn2 pairs at 2.77 Å, all of the Mn1–Mn2 pairs at 2.86 Å and none at 2.90 Å", "energy_meV_per_magnetic_atom": -46}, {"order": "parallel spins", "energy_meV_per_magnetic_atom": 0}]}, "ground_state": {"method": "r²SCAN", "program": "dft", "energy_above_hull_meV_per_atom": 13}, "notes_on_the_results": {"notes": ["By their coarse meshes of k-points, the list's energies can be several meV off.", "Spins are parallel out to 2.77 Å, and opposed in all of the Mn1–Mn2 pairs at 2.86 Å and in none at 2.90 Å.", "This is the lowest state found from 66 collinear starts. The list's distances and energies, per Mn, are from rougher runs with fewer k-points, on one structure close to the final one. With the two compared states relaxed and with the full k-points, this state lies 75 meV per Mn below parallel spins. The list leaves out further states, from −45 up.", "A start with parallel spins that is relaxed from this order's structure ends 41 meV per Mn above it. So the larger difference holds a change of structure, and isn't only a coupling of the spins."]}}